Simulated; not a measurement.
{"film": "Mo5Si3", "face": "Mo₅Si₃(110)", "precursor": "Mo((CH3)3CN)2(N(CH3)2)2", "co_reactants": ["Si2H6"], "about": "A calculated cycle of thermal atomic layer deposition (ALD), in growth on one face of the film itself, so it says nothing of nucleation on another material. Its values are calculated, and use a measurement only where they say so. The precursor and the process may never have been tried, and volatility wasn't calculated. * marks an adsorbed species, (g) a gas and (s) a solid. Formulas show which atoms are joined, and no multiple bonds.", "caveat": "In rev-vdW-DF2's tests of this slab with Cl, CO and an adatom, a finer k-mesh than the energies' moved an energy of adsorption by up to 0.01 eV (0.7%), a wider cell (where the site was the same) by 0.010 eV (0.5%), and more held layers by 0.11 eV (5.8%), where the percentages are of those energies' mean size.", "series": ["Thermal ALD on Mo₅Si₃(110) with Si2H6, in which the metal's precursor changes", "Thermal ALD on Mo₅Si₃(110) from Mo((CH3)3CN)2(N(CH3)2)2, in which the co-reactant changes", "Thermal ALD from Mo((CH3)3CN)2(N(CH3)2)2 and Si2H6, in which the film or its face changes"], "conditions": "Mo((CH3)3CN)2(N(CH3)2)2 at 10 Pa for 2 s, then Si2H6 at 100 Pa for 10 s, each followed by 5 s in vacuum.", "method": {"slab": "The slab was cut from the crystal at rev-vdW-DF2's lattice (a = 9.661, c = 4.905 Å), and is 6.8 Å thick, with its lowest 39% of atoms held and Si outermost. In rev-vdW-DF2 it had the lowest surface energy of 18 endings of 3 low-index faces that aren't polar, each in its smallest cell, at chemical potentials midway between those of the film's equilibria with its two neighbouring solids.", "dft": "Plane-wave PAW DFT in our DFT code. Each adsorbed fragment and each step was calculated alone on a slab about 11 to 14 Å wide. Learned potentials proposed poses and paths, and rev-vdW-DF2 gave the structures and the adsorbates' harmonic vibrations. r²SCAN+rVV10, optB88-vdW and RPBE are single points on those. optB88-vdW is close kin to rev-vdW-DF2, so their agreement shows little. RPBE has no dispersion, and can leave a molecule unbound on those structures, which acts as a false barrier to its landing, so its kinetics means little for bulky precursors.", "network": "The steps were listed by rule: the loss of each ligand, the scissions of small fragments, chosen transfers of H and of ligands, and the ways to volatile products. A step outside that list may be faster. A metal complex or silane that any of our cycles doses is taken only in the pose in which it lands, even where a step makes it on the face. Some have a form that is lower by 0.2 to about 2 eV, so such a step can be far too slow. A larger ligand breaks down only by the one or two routes that a rough search with the learned potential PET-MAD found easiest, and takes H in one order. That choice matters: for one Ru precursor, adding other cycles' carbon fragments cut the growth 7 to 600 times, and the precursor's own deposition thousands of times.", "rates": "Harmonic transition-state theory, on the adsorbates' own modes less a saddle's lowest, with those under 50 cm⁻¹ raised to that, and ideal gases with their full entropy. There's no tunnelling, and equivalent paths count once. Diffusion and a molecule's landing in its adsorbed state are assumed to have no barrier. An atom joins or leaves a solid, with no barrier, as a bare adatom. On a flat face a lone one usually lies well above the solid, so the last ligand may leave more easily at a real step or island. A metal atom can also do so with one of the face's O, as at a kink, and in a further run with one halogen. Either can give etching, which may or may not be real. Where DFT's layers of a compound film's own elements, or of Al or Zn, gather into islands, atoms also pass straight between those and the solids, which can speed etching as well as growth, though a step's values are a lone adatom's. Other atoms first have to leave theirs.", "simulation": "Our own mean-field rate equations, with 15 sites a nm² and nothing fitted to measurements, ran from the clean face for up to 100 cycles. Residues can go on building up for thousands, so even a growth that isn't marked as still changing may later fall, or stop. By-products never return, one with a metal, Si or B but no C or H leaves no faster than its vapour pressure in that functional allows (where it isn't also a reactant, and the calculated solids and 100 Pa of O2 can make it up; RPBE's is often many powers of ten above the others', and can give false etching), and the face keeps its structure. In a cycle, residues stay on top and block the face, and a solid that their chemical potentials favour is only noted. The precursor was also run by itself, on the steps that all its cycles on this face share, and once more with its metal's carbides, nitrides, oxides and phosphides free to grow and one atomic layer of the film within reach. Any carbon of its own can also become graphite, with no barrier, in a third such run, and in no other. In those three its own O, and its N except on a nitride, are crowded as its other fragments are. No other solid has a surface of its own, so the model can miss the growth of an oxide that ends a real window. The cycles ended sooner only where they repeated exactly, or were very slow to integrate. Any others are marked as still changing if their deposit varied by over 5% plus 0.005 atoms a nm² in the last 30, unless they swing. A swing's mean can depend on the time steps. The metal and each calculated compound of the film's two elements can grow, with no barrier to nucleation or to mixing, though a bare metal atom reaches a compound only through its pure solid, and one atomic layer of the earlier film can react in each cycle, or in the whole of a reactant's run by itself. Many windows rest on that depth. Si or B that nothing takes up stays adsorbed, so its dose limits itself by assumption. Bare foreign adatoms that are under 1e-20 a site name no solid, unless the face also holds islands of them, or bare carbon chains.", "crowding": "A fragment's binding weakens as in DFT's layers of it, or of one with the same two or more atoms other than H, and steeply beyond the densest, which a small cell can make too sharp for a large ligand. Any other, and NH3, is raised by the layer's spreading pressure times its van der Waals footprint, and if it's volatile by at most its binding. Any attraction in DFT's layers is left out, unless single atoms gather into islands. A gas with a calculated vapour pressure counts as volatile above 1e-4 Pa, a sharp switch that can itself start or stop the growth. Only this cycle's own layers lend their curves, so another cycle on this face may crowd the same fragment differently. A molecule that may lie on top of the layer takes almost no room, so one that evaporates slowly can pile up past a layer. A metal complex's saddle is raised as its reactants are, and any other by the mean of its two sides. There are no hydrogen bonds between unlike species, so NH3 and H2O are hindered too much. In 5678 of our rev-vdW-DF2 calculations of a fragment or a saddle in a layer of another, made after this rule was chosen, the mean rise was 0.52 eV, and 0.80 eV by this rule, whose mean error was 0.50 eV (77% of the rises' mean size). 40% of those layers were of O, CO, Cl or F, and 75% on pure metals. A full layer can jam, since a step's products need their whole size in it, which can give a false lack of growth. Growth can be very sensitive to those sizes: making one residue 7% smaller cut one cycle's a hundredfold, and giving fragments that differ only in H their own sizes, in place of one, moved some onsets by over 200 K, in several functionals alike. The model also assumes that H crowds only H, that bare metal atoms crowd only each other, that a co-reactant's own O, N, halogen, Si, B, Al or Zn species crowd only each other (but for O beside a halide or oxide precursor), and that all the rest crowd each other. In DFT's layers those groups do crowd each other. The assumption stands in for a real layer's defects and for reactions on top of it, so the groups' amounts can add up to more than a real face holds. One further run has a single group. Where a layer was calculated in two cells, and its lone fragment binds more strongly in the wider one than in the narrower, that gain is left out, as is any smaller repulsion."}, "checks_against_measurements": ["This model missed our pass mark against published processes (70% of each outcome right, and temperatures within 50 K, better than guessing their median and 75% in order). So did an earlier version, whose cases guided its changes. It ran at its own doses, on flat faces, and is fitted to no case, but wasn't built blind to any. Growth counted, self-limited or not, at any temperature that the paper tried, unless one foreign solid stayed favoured. The figures are rev-vdW-DF2's. Its new cases are too few for a pass. Of 6 processes that grew the metal, it grew it in 3, but all of those are just old cases with one more dose. In 6 that grew an oxide or a nitride, it grew no metal, but nothing else either. For 7 precursors, its temperatures of decomposition were a mean 219 K from the published ones (42% of the absolute temperature; +162 K with its sign), or 120 K (23%; +40 K) if their carbon can become graphite, against 85 K for guessing their median. Many of the published ones are only upper bounds, and one is disputed. On the old cases, which are no test of the changes, it grew the metal in 19 of the 24 that did (RPBE in 4, and rev-vdW-DF2 in 2 if every adsorbate crowds every other), and wrongly in 3 of the 11 that didn't. It was off by 78 K (16%; +58 K) in 18 lowest reported temperatures of growth, against 47 K for guessing, and by 267 K (50%; +255 K) in 8 of decomposition, or 126 K (24%; +37 K) with graphite, against 86 K. Temperatures outside 50 to 650 °C count as those ends, and without graphite 9 of the 15 precursors didn't decompose below 650 °C. Most of the processes that grew the metal burn the ligands of Ru, Rh or Ir, and none confirms the model's growth from a chloride, or of a silicide or an aluminide.", "The model also missed our pass mark on published processes for Co, Cu, Ni, Pt, W and four nitrides, with no silicide or aluminide among them. They were listed beforehand, but the model was then changed after runs on closely related cycles, and a few weren't calculated. In rev-vdW-DF2 it grew the metal in 13 of 15 that did (7 if every adsorbate crowds every other, and 4 in RPBE), though two of those were only a Cu precursor's own decomposition. The count stayed at 13 until more of nitrogen's steps were added, which made it 14, but that came after these results had been seen, so the gain is no test. It grew the metal in just 2 of 12 more that had been set aside as poorer tests. It grew a conducting nitride in 2 of 10 that did, and only from 450 °C. Of 28 that gave an oxide, another nitride or nothing, it wrongly grew the conductor in 11 (4 with that crowding), and nothing in 14. With O₂ or O₃ as the only co-reactant, all 12 processes of Co, Cu, Ni and W really gave oxides, but it gave the metal in 7. It was off by a mean 122 K (23% of the absolute temperature; +89 K with its sign) in 11 lowest reported temperatures of growth, most of all on the nitrides, against 79 K for guessing their median. In 11 temperatures of decomposition, many only bounds and none on Cu or Ni, it was off by 264 K (51%; +264 K), or 135 K (26%; +84 K) with graphite, against 66 K. Those figures count as 650 °C the 2 that didn't grow below that, and the 7 that didn't decompose (1 with graphite).", "Against the tabulated enthalpies of 26 whole reactions of 12 precursors (halides, carbonyls and RuO₄), for each molecule of precursor, the mean absolute error was 1.57 eV (47% of the mean size) in rev-vdW-DF2, 1.59 (47%) in r²SCAN+rVV10, 1.94 (57%) in optB88-vdW and 1.76 (52%) in RPBE. Every one was too far uphill in every method, so the methods' spread doesn't show this error. VASP repeated three of them in all but RPBE, and was a further 0.05 to 0.36 eV uphill (2% to 13% of the error). In rev-vdW-DF2, 93 differences between them of over 0.3 eV (5.1 on average) were 15% off, and 95% had the right sign. So rev-vdW-DF2 missed our pass mark (0.5 eV and 15%). For 3 that burn two precursors' ligands, the mean absolute error was 5.53 eV (8.9% of the mean size) in rev-vdW-DF2, 4.46 (7.1%) in r²SCAN+rVV10, 5.67 (9.1%) in optB88-vdW and 4.88 (7.8%) in RPBE. So rev-vdW-DF2 missed our pass mark (the same).", "Against 15 barriers of small molecules on Ru, Rh, Ir and NiAl, derived from measurements (three are those of functionals that match molecular beams, one of them RPBE), the mean absolute error was 0.41 eV (46% of the mean size) in rev-vdW-DF2, 0.50 (55%) in r²SCAN+rVV10, 0.35 (39%) in optB88-vdW and 0.16 (18%) in RPBE. On average rev-vdW-DF2 put the 7 from the gas 0.56 eV (77%) too low, the 5 splittings on the surface 0.29 eV (31%) too low and the 3 recombinations 0.28 eV (22%) too high. In rev-vdW-DF2, 29 differences between them of over 0.2 eV (0.87 on average) were 58% off, and 86% had the right sign. So rev-vdW-DF2 missed our pass mark (0.2 eV and 25%, with differences under 50% off and 85% right in sign). RPBE met it. Trends between faces are barely tested. No measured case had a halogen, a precursor or a large ligand, or was on Mo or a silicide.", "Against 9 binding energies of H, O and small molecules on Ru, Rh and Ir, derived from measurements, the mean absolute error was 0.33 eV (29% of the mean size) in rev-vdW-DF2, 0.49 (43%) in r²SCAN+rVV10, 0.33 (29%) in optB88-vdW and 0.29 (25%) in RPBE. In rev-vdW-DF2, all of them were too strong. RPBE's error is mostly that of NH₃ and two alkanes, which it binds too weakly or not at all. In rev-vdW-DF2, 7 differences between them of over 0.2 eV (0.61 on average) were 25% off, and 100% had the right sign. So rev-vdW-DF2 missed our pass mark (0.2 eV and 25%, with differences under 50% off and 85% right in sign). Trends between faces are barely tested. No measured case had a halogen, a precursor or a large ligand, or was on Mo or a compound."], "this_network": {"fragments": 84, "steps": {"with a saddle": 116, "with no saddle on their lowest proposed path": 5, "with an estimated top": 3, "dropped, since a fragment of theirs falls apart by itself": 1}, "layers": 17}, "how_steps_are_given": "Each functional's list is the reaction energy and the barrier (electronic, in eV), and log10 of the rate constant per second at 200, 300 and 400 °C. All are for the bare face, and count from reactants that lie apart, so crowding changes them. A rate is the constant times each reactant's coverage, and a landing's is for one site at its dose's pressure. The bonds and the prefactor are rev-vdW-DF2's, and the prefactor goes with the electronic barrier at 300 °C. The lists of fastest steps rank only scissions, chosen transfers and desorption, and not additions or most other reverse steps, which may be faster.", "cycle": {"simulation": "rev-vdW-DF2's at 475 °C", "outcome": "self-limited growth, off the film's composition, with solid Si3N4 favoured; the precursor by itself deposits more if its residues can form MoN", "its last cycle's balance for each Mo atom, to two figures, without traces but with side reactions, which an endless supply of gas can make huge": "Mo((CH3)3CN)2(N(CH3)2)2(g) + Si2H6(g) → MoSi2(s) + 2 CH3C(CH2)CH3(g) + 1.3 CH3NCH2(g) + 1.5 HCN(g) + 6.1 H2(g) + 0.59 N2(g)", "route": "One closed route along that cycle's net flows, for one unit of MoSi2. Others run beside it, so its net reaction needn't be the balance.", "net": {"reaction": "Mo((CH3)3CN)2(N(CH3)2)2(g) + Si2H6(g) → MoSi2(s) + 2 CH3C(CH2)CH3(g) + 2 CH3NCH2(g) + 5 H2(g) + N2(g)", "electronic energy, and free energy at 200, 300 and 400 °C with each gas at 1 bar, in eV": {"rev-vdW-DF2": [2.04, -3.9, -4.96, -6.02], "r²SCAN+rVV10": [2.41, -3.54, -4.59, -5.66], "optB88-vdW": [2.55, -3.4, -4.45, -5.52], "RPBE": [1.1, -4.85, -5.91, -6.97]}, "agreement": "The functionals agree on the sign at 300 °C, where they differ by up to 1.46 eV, or 29% of its mean size.", "by_other_methods": {"about": "Enthalpy at 298 K, partly from measurement. The gases and the solid's free atoms are in each method, in Gaussians, with rev-vdW-DF2's vibrations. The atoms condense by their elements' measured enthalpies of sublimation (CRC Handbook, 2000), and a compound forms from its elements in rev-vdW-DF2. It has no spin–orbit coupling, whose lowering of a heavy atom would put deposition further downhill. No rate or simulation uses it. Against the tabulated enthalpies of 12 reductions of gaseous halides and oxides by H₂, the mean absolute error was 0.46 eV (20% of the mean size) in ωB97M-V, 0.55 (23%) in ωB97M(2) and 0.35 (15%) in CCSD(T). So ωB97M-V missed our pass mark (0.5 eV and 15%). On the 26 reactions by which the slabs' methods were checked, the mean absolute error was 0.72 eV (21% of the mean size) in ωB97M-V, 0.85 (25%) in ωB97M(2) and 0.32 (9.4%) in CCSD(T). On the 3 that burn ligands, the mean absolute error was 1.68 eV (2.7% of the mean size) in ωB97M-V, 1.68 (2.7%) in ωB97M(2) and 0.32 (2.1%) in CCSD(T) (on the 1 that gave a value). No scored case had Rh or Ir.", "enthalpy_at_25_°C_eV": {"ωB97M-V": -0.24, "ωB97M(2)": 0.61}}}, "doses": [{"dose": "Mo((CH3)3CN)2(N(CH3)2)2", "sum": "Mo((CH3)3CN)2(N(CH3)2)2(g) + 2 Si* → MoSi2(s) + 2 CH3C(CH2)CH3(g) + 2 CH3NCH2(g) + 2 H2(g) + 2 N*", "steps": [{"step": "Mo((CH3)3CN)2(N(CH3)2)2(g) → Mo((CH3)3CN)2(N(CH3)2)2*", "rev-vdW-DF2": [-2.28, 0.0, 3.7, 3.6, 3.6], "r²SCAN+rVV10": [-2.6, 0.0, 3.7, 3.6, 3.6], "optB88-vdW": [-2.44, 0.0, 3.7, 3.6, 3.6], "RPBE": [0.24, 0.24, -9.9, -9.1, -8.6]}, {"step": "Mo((CH3)3CN)2(N(CH3)2)2* → Mo((CH3)3CN)2(N(CH3)2)* + N(CH3)2*", "note": "Its lowest proposed path had no saddle. Any further barrier is the height of a pose on that path over the lowest one.", "rev-vdW-DF2": [-1.38, 8.2, 8.9, 9.3], "r²SCAN+rVV10": [-1.34, 0.37, 8.4, 9.0, 9.4], "optB88-vdW": [-1.28, 0.41, 7.9, 8.6, 9.1], "RPBE": [-0.44, 0.77, 4.0, 5.4, 6.4], "log10_prefactor": 12.2}, {"step": "Mo((CH3)3CN)2(N(CH3)2)* → Mo((CH3)3CN)(N(CH3)2)* + (CH3)3CN*", "rev-vdW-DF2": [-1.6, 0.16, 11.6, 11.9, 12.0], "r²SCAN+rVV10": [-1.74, 0.05, 12.7, 12.7, 12.8], "optB88-vdW": [-1.46, 0.18, 11.4, 11.7, 11.9], "RPBE": [-0.98, 0.36, 9.4, 10.1, 10.5], "bonds_at_the_saddle": "Mo–N 2.74 Å", "log10_prefactor": 13.2}, {"step": "Mo((CH3)3CN)(N(CH3)2)* → Mo(N(CH3)2)* + (CH3)3CN*", "note": "Its lowest proposed path had no saddle. Any further barrier is the height of a pose on that path over the lowest one.", "rev-vdW-DF2": [-0.04, 0.42, 10.4, 11.4, 12.0], "r²SCAN+rVV10": [-0.02, 0.48, 9.7, 10.8, 11.5], "optB88-vdW": [-0.06, 0.33, 11.3, 12.1, 12.7], "RPBE": [-0.7, 0.0, 13.0, 13.1, 13.1], "log10_prefactor": 15.0}, {"step": "(CH3)3CN* → CH3C(CH2)(CH3)N* + H*", "times": "2", "rev-vdW-DF2": [0.05, 1.62, -3.8, -1.0, 0.9], "r²SCAN+rVV10": [0.02, 1.71, -4.8, -1.9, 0.2], "optB88-vdW": [0.08, 1.66, -4.3, -1.4, 0.6], "RPBE": [0.12, 1.77, -5.5, -2.4, -0.2], "bonds_at_the_saddle": "C–H 2.17 Å", "log10_prefactor": 13.2}, {"step": "CH3C(CH2)(CH3)N* → CH3C(CH2)CH3* + N*", "times": "2", "rev-vdW-DF2": [-0.22, 1.01, 3.7, 5.5, 6.8], "r²SCAN+rVV10": [-0.3, 1.05, 3.2, 5.1, 6.5], "optB88-vdW": [-0.25, 0.96, 4.3, 6.0, 7.2], "RPBE": [-0.5, 0.77, 6.2, 7.6, 8.6], "bonds_at_the_saddle": "C–N 2.49 Å", "log10_prefactor": 14.4}, {"step": "CH3C(CH2)CH3* → CH3C(CH2)CH3(g)", "times": "2", "rev-vdW-DF2": [1.36, 1.36, 4.0, 6.3, 8.0], "r²SCAN+rVV10": [1.5, 1.5, 2.5, 5.1, 7.0], "optB88-vdW": [1.37, 1.37, 3.9, 6.3, 7.9], "RPBE": [0.46, 0.46, 13.0, 13.1, 13.1], "log10_prefactor": 18.3}, {"step": "Mo(N(CH3)2)* → Mo(CH3NCH2)* + H*", "rev-vdW-DF2": [0.07, 0.8, 5.8, 7.0, 7.9], "r²SCAN+rVV10": [0.11, 0.89, 4.8, 6.2, 7.2], "optB88-vdW": [0.14, 0.87, 5.0, 6.4, 7.3], "RPBE": [0.66, 0.92, 4.5, 5.9, 7.0], "bonds_at_the_saddle": "C–H 1.66 Å", "log10_prefactor": 14.0}, {"step": "Mo(CH3NCH2)* → Mo* + CH3NCH2*", "rev-vdW-DF2": [0.02, 1.53, -2.9, -0.1, 1.8], "r²SCAN+rVV10": [-0.03, 1.6, -3.7, -0.8, 1.3], "optB88-vdW": [0.01, 1.54, -3.0, -0.2, 1.8], "RPBE": [0.03, 1.52, -2.9, -0.1, 1.9], "bonds_at_the_saddle": "Mo–N 3.74 Å", "log10_prefactor": 13.3}, {"step": "N(CH3)2* → CH3NCH2* + H*", "rev-vdW-DF2": [-0.28, 1.46, -1.0, 1.5, 3.2], "r²SCAN+rVV10": [-0.34, 1.46, -1.1, 1.4, 3.2], "optB88-vdW": [-0.23, 1.58, -2.3, 0.4, 2.3], "RPBE": [-0.11, 1.4, -0.4, 2.0, 3.7], "bonds_at_the_saddle": "C–H 1.42 Å", "log10_prefactor": 14.3}, {"step": "CH3NCH2* → CH3NCH2(g)", "times": "2", "rev-vdW-DF2": [2.3, 2.3, -5.1, -1.0, 1.9], "r²SCAN+rVV10": [2.45, 2.45, -6.7, -2.4, 0.7], "optB88-vdW": [2.28, 2.28, -4.9, -0.9, 2.0], "RPBE": [1.19, 1.19, 6.8, 8.8, 10.2], "log10_prefactor": 19.2}, {"step": "2 H* → H2*", "times": "2", "note": "Its top is the highest of several saddles.", "rev-vdW-DF2": [1.01, 1.18, 2.1, 4.3, 6.0], "r²SCAN+rVV10": [1.17, 1.29, 0.9, 3.4, 5.2], "optB88-vdW": [0.96, 1.14, 2.5, 4.7, 6.3], "RPBE": [0.86, 1.11, 2.8, 5.0, 6.5], "bonds_at_the_saddle": "H–H 0.76 Å", "log10_prefactor": 14.8}, {"step": "H2* → H2(g)", "times": "2", "rev-vdW-DF2": [0.06, 0.06, 11.4, 11.4, 11.3], "r²SCAN+rVV10": [0.05, 0.05, 11.5, 11.4, 11.4], "optB88-vdW": [0.07, 0.07, 11.3, 11.2, 11.2], "RPBE": [-0.01, 0.0, 12.2, 12.0, 11.8], "log10_prefactor": 11.9}, {"step": "Mo* → Mo(s)", "reaction_energy_eV": {"rev-vdW-DF2": -1.62, "r²SCAN+rVV10": -1.6, "optB88-vdW": -1.6, "RPBE": -1.41}}, {"step": "1/2 Mo(s) + Si* → 1/2 MoSi2(s)", "times": "2", "reaction_energy_eV": {"rev-vdW-DF2": -0.9, "r²SCAN+rVV10": -0.98, "optB88-vdW": -0.83, "RPBE": -0.88}}]}, {"dose": "Si2H6", "sum": "Si2H6(g) + 2 N* → 3 H2(g) + N2(g) + 2 Si*", "steps": [{"step": "Si2H6(g) → SiH3SiH2* + H*", "note": "No minimum was found for Si2H6*, whose pieces stand for it.", "rev-vdW-DF2": [-2.02, 0.0, 5.0, 5.0, 4.9], "r²SCAN+rVV10": [-2.23, 0.0, 5.0, 5.0, 4.9], "optB88-vdW": [-1.83, 0.0, 5.0, 5.0, 4.9], "RPBE": [0.0, 5.0, 5.0, 4.9]}, {"step": "SiH3SiH2* → SiH2* + SiH3*", "rev-vdW-DF2": [-0.72, 0.34, 9.3, 9.9, 10.3], "r²SCAN+rVV10": [-0.66, 8.9, 9.5, 10.0], "optB88-vdW": [-0.79, 0.44, 8.2, 9.0, 9.5], "RPBE": [-0.7, 0.49, 7.6, 8.5, 9.1], "bonds_at_the_saddle": "Si–Si 3.86 Å", "log10_prefactor": 12.8}, {"step": "SiH3* → SiH2* + H*", "rev-vdW-DF2": [0.0, 0.61, 6.9, 7.9, 8.7], "r²SCAN+rVV10": [0.0, 0.59, 7.1, 8.1, 8.8], "optB88-vdW": [0.0, 0.64, 6.5, 7.6, 8.4], "RPBE": [0.01, 0.56, 7.4, 8.3, 9.0], "bonds_at_the_saddle": "Si–H 1.83 Å", "log10_prefactor": 13.3}, {"step": "SiH2* → SiH* + H*", "times": "2", "rev-vdW-DF2": [-0.3, 0.32, 9.5, 10.0, 10.4], "r²SCAN+rVV10": [0.19, 10.9, 11.2, 11.4], "optB88-vdW": [-0.24, 0.39, 8.8, 9.4, 9.9], "RPBE": [-0.25, 0.24, 10.3, 10.7, 10.9], "bonds_at_the_saddle": "Si–H 1.88 Å", "log10_prefactor": 12.8}, {"step": "SiH* → Si* + H*", "times": "2", "rev-vdW-DF2": [0.0, 0.35, 9.8, 10.4, 10.8], "r²SCAN+rVV10": [0.0, 0.4, 9.2, 9.9, 10.4], "optB88-vdW": [0.08, 0.36, 9.7, 10.3, 10.7], "RPBE": [-0.04, 0.26, 10.7, 11.2, 11.5], "bonds_at_the_saddle": "Si–H 2.01 Å", "log10_prefactor": 13.5}, {"step": "2 H* → H2*", "times": "3", "values": "as above"}, {"step": "H2* → H2(g)", "times": "3", "values": "as above"}, {"step": "2 N* → N2*", "rev-vdW-DF2": [1.48, 2.74, -15.2, -10.2, -6.6], "r²SCAN+rVV10": [1.63, 2.97, -17.7, -12.2, -8.3], "optB88-vdW": [1.47, 2.83, -16.1, -10.9, -7.3], "RPBE": [1.05, 2.72, -14.9, -9.9, -6.4], "bonds_at_the_saddle": "N–N 1.69 Å", "log10_prefactor": 13.9}, {"step": "N2* → N2(g)", "rev-vdW-DF2": [0.49, 0.49, 10.9, 11.6, 12.2], "r²SCAN+rVV10": [0.5, 0.5, 10.7, 11.5, 12.0], "optB88-vdW": [0.5, 0.5, 10.8, 11.6, 12.1], "RPBE": [0.05, 0.05, 13.0, 13.1, 13.1], "log10_prefactor": 15.9}]}]}, "competing_reactions": {"fastest_steps_of_each_reactant_and_ligand": {"Mo((CH3)3CN)2(N(CH3)2)2*": [{"step": "Mo((CH3)3CN)2(N(CH3)2)2* → Mo((CH3)3CN)2(N(CH3)2)* + N(CH3)2*", "values": "as above"}, {"step": "Mo((CH3)3CN)2(N(CH3)2)2* → Mo(CH3C(CH2)(CH3)N)((CH3)3CN)(N(CH3)2)2* + H*", "rev-vdW-DF2": [-0.4, 1.08, 2.3, 4.1, 5.3], "r²SCAN+rVV10": [-0.46, 1.14, 1.6, 3.5, 4.8], "optB88-vdW": [-0.18, 1.17, 1.3, 3.2, 4.6], "RPBE": [1.19, 1.46, -1.7, 0.7, 2.4], "bonds_at_the_saddle": "C–H 1.58 Å", "log10_prefactor": 13.5}, {"step": "Mo((CH3)3CN)2(N(CH3)2)2* → Mo((CH3)3CN)2(N(CH3)2)2(g)", "rev-vdW-DF2": [2.28, 2.28, -0.3, 3.7, 6.4], "r²SCAN+rVV10": [2.6, 2.6, -3.8, 0.8, 4.0], "optB88-vdW": [2.44, 2.44, -2.0, 2.3, 5.3], "RPBE": [-0.24, 0.0, 13.0, 13.1, 13.1], "log10_prefactor": 23.7}], "(CH3)3CN*": [{"step": "(CH3)3CN* → CH3C(CH2)(CH3)N* + H*", "values": "as above"}], "N(CH3)2*": [{"step": "N(CH3)2* → CH3NCH2* + H*", "values": "as above"}]}, "the_precursor_alone": {"about": "One dose and purge of the precursor on the clean face at 400 °C, in rev-vdW-DF2's simulation.", "gases_given_off_less_taken_up_per_nm2": {"H2(g)": 30, "HCN(g)": 16, "CH3C(CH2)CH3(g)": 15, "Mo((CH3)3CN)2(N(CH3)2)2(g)": -7.5, "CH3NCH2(g)": 5.6, "C2H2(g)": 0.0096}, "left_on_each_nm2": {"N*": 7.5, "CCC*": 0.71, "CN*": 0.2}, "one_of_its_routes": "1/4 Mo5Si3(s) + Mo((CH3)3CN)2(N(CH3)2)2(g) → 3/4 Mo3Si(s) + 2 CH3C(CH2)CH3(g) + 2 CH3NCH2(g) + 2 H2(g) + 2 N*", "steps": [{"step": "Mo((CH3)3CN)2(N(CH3)2)2(g) → Mo((CH3)3CN)2(N(CH3)2)2*", "values": "as above"}, {"step": "Mo((CH3)3CN)2(N(CH3)2)2* → Mo((CH3)3CN)2(N(CH3)2)* + N(CH3)2*", "values": "as above"}, {"step": "Mo((CH3)3CN)2(N(CH3)2)* → Mo((CH3)3CN)(N(CH3)2)* + (CH3)3CN*", "values": "as above"}, {"step": "Mo((CH3)3CN)(N(CH3)2)* → Mo(N(CH3)2)* + (CH3)3CN*", "values": "as above"}, {"step": "(CH3)3CN* → CH3C(CH2)(CH3)N* + H*", "times": "2", "values": "as above"}, {"step": "CH3C(CH2)(CH3)N* → CH3C(CH2)CH3* + N*", "times": "2", "values": "as above"}, {"step": "CH3C(CH2)CH3* → CH3C(CH2)CH3(g)", "times": "2", "values": "as above"}, {"step": "Mo(N(CH3)2)* → Mo(CH3NCH2)* + H*", "values": "as above"}, {"step": "Mo(CH3NCH2)* → Mo* + CH3NCH2*", "values": "as above"}, {"step": "Mo* → Mo(s)", "values": "as above"}, {"step": "Mo(N(CH3)2)* + N(CH3)2* → Mo(N(CH3)2)2*", "rev-vdW-DF2": [0.45, 0.98, 2.9, 4.7, 6.0], "r²SCAN+rVV10": [0.46, 1.01, 2.6, 4.5, 5.8], "optB88-vdW": [0.49, 0.96, 3.2, 5.0, 6.2], "RPBE": [0.73, 0.85, 4.4, 5.9, 7.0], "bonds_at_the_saddle": "Mo–N 3.44 Å", "log10_prefactor": 13.4}, {"step": "Mo(N(CH3)2)2* → Mo(CH3NCH2)(N(CH3)2)* + H*", "rev-vdW-DF2": [-0.5, 0.58, 7.9, 8.8, 9.4], "r²SCAN+rVV10": [-0.48, 0.65, 7.2, 8.2, 8.9], "optB88-vdW": [-0.49, 0.64, 7.3, 8.3, 9.0], "RPBE": [-0.46, 0.64, 7.3, 8.3, 9.0], "bonds_at_the_saddle": "C–H 1.59 Å", "log10_prefactor": 13.9}, {"step": "Mo(CH3NCH2)(N(CH3)2)* → Mo(N(CH3)2)* + CH3NCH2*", "rev-vdW-DF2": [-0.23, 2.5, 4.4, 5.7], "r²SCAN+rVV10": [-0.32, 1.04, 2.2, 4.1, 5.5], "optB88-vdW": [-0.23, 1.03, 2.3, 4.2, 5.6], "RPBE": [0.97, 2.9, 4.8, 6.0], "bonds_at_the_saddle": "Mo–N 2.66 Å", "log10_prefactor": 13.3}, {"step": "CH3NCH2* → CH3NCH2(g)", "times": "2", "values": "as above"}, {"step": "2 H* → H2*", "times": "2", "values": "as above"}, {"step": "H2* → H2(g)", "times": "2", "values": "as above"}, {"step": "3/4 Mo5Si3(s) → 5/4 Mo3Si(s) + Si*", "times": "3/5", "reaction_energy_eV": {"rev-vdW-DF2": 0.93, "r²SCAN+rVV10": 1.01, "optB88-vdW": 0.9, "RPBE": 0.94}}, {"step": "5/3 Mo(s) + Si* → 1/3 Mo5Si3(s)", "times": "3/5", "reaction_energy_eV": {"rev-vdW-DF2": -1.21, "r²SCAN+rVV10": -1.34, "optB88-vdW": -1.14, "RPBE": -1.21}}]}, "by_thermodynamics": {"about": "Each reactant's most favourable overall reaction by itself or with the film, whatever its rate, among the calculated solids and this network's gases, by rev-vdW-DF2's free energy at 300 °C.", "Mo((CH3)3CN)2(N(CH3)2)2": {"reaction": "19/7 Mo5Si3(s) + Mo((CH3)3CN)2(N(CH3)2)2(g) → 18/7 MoSi2(s) + Si3N4(s) + 12 MoC(s) + 15 H2(g)", "electronic energy, and free energy at 200, 300 and 400 °C with each gas at 1 bar, in eV": {"rev-vdW-DF2": [-3.82, -13.99, -15.39, -16.83], "r²SCAN+rVV10": [-2.81, -12.99, -14.38, -15.83], "optB88-vdW": [-3.96, -14.14, -15.53, -16.98], "RPBE": [1.77, -8.41, -9.8, -11.25]}, "agreement": "The functionals agree on the sign at 300 °C, where they differ by up to 5.73 eV, or 42% of its mean size."}, "Si2H6": {"reaction": "2/7 Mo5Si3(s) + Si2H6(g) → 10/7 MoSi2(s) + 3 H2(g)", "electronic energy, and free energy at 200, 300 and 400 °C with each gas at 1 bar, in eV": {"rev-vdW-DF2": [-1.66, -2.59, -2.76, -2.93], "r²SCAN+rVV10": [-1.66, -2.59, -2.76, -2.93], "optB88-vdW": [-1.24, -2.17, -2.34, -2.52], "RPBE": [-1.24, -2.17, -2.34, -2.51]}, "agreement": "The functionals agree on the sign at 300 °C, where they differ by up to 0.42 eV, or 16% of its mean size."}}, "decomposition_in_the_gas": {"method": "Single points in Gaussian bases in our DFT code, on PBE0-D3(BJ) structures, for the single steps that a search with the learned potential OrbMol-v2 found likeliest. Saddles have transition-state theory's rates, and bonds that break without one a ceiling, from rejoining at every collision. The rates are for 10 Pa of the vapour in 100 Pa of N2, and are forward ones alone, so less is lost where the products rejoin. Surfaces, chains and routes of several steps aren't counted, and can be far faster. Against 5 measured rates of silanes' and aluminium alkyls' eliminations at high pressure, the rates were off by a mean factor of 18.1 in ωB97M-V, 19.8 in PBE0-D3(BJ) and 86.0 in r²SCAN-D4. As free-energy barriers, in ωB97M-V, 8 differences between them of over 0.2 eV (0.68 on average) were 29% off, and 100% had the right sign. So ωB97M-V missed our pass mark (tenfold, with differences under 50% off and 85% right in sign). No transition metal's rate was checked, nor the slowing at low pressure. These rates aren't in the simulation.", "Mo((CH3)3CN)2(N(CH3)2)2": {"fastest_at_400_°C": "Mo((CH3)3CN)2(N(CH3)2)2 → Mo(CH3C(CH3)N)((CH3)3CN)(N(CH3)2)2 + CH3", "log10 of a ceiling on the calculated channels' forward rate per second at 200, 300 and 400 °C": {"ωB97M-V": [-6.4, -2.9, 0.1], "PBE0-D3(BJ)": [-5.2, -2.0, 0.5], "r²SCAN-D4": [-5.2, -1.6, 1.5], "ωB97M(2)": [-6.3, -3.0, -0.6]}}, "Si2H6": {"fastest_at_400_°C": "Si2H6 → SiH4 + SiH2", "doubts": ["Some of these results are doubtful; see the notes after them."], "log10 of the calculated channels' forward rate per second at 200, 300 and 400 °C": {"ωB97M-V": [-7.6, -3.8, -1.2], "PBE0-D3(BJ)": [-9.8, -5.4, -2.5], "r²SCAN-D4": [-9.9, -5.5, -2.6], "ωB97M(2)": [-8.0, -4.1, -1.5], "CCSD(T)": [-8.0, -4.1, -1.5]}, "notes_on_the_results": {"doubts": ["This molecule is one of the check's. At 327 °C and high pressure, ωB97M-V's rate for single molecules is 25 times too fast."]}}}}, "simulated_growth": {"about": "Simulated every 25 °C. Growth is the metal's atoms a nm² in the last cycle, and counts from 0.15. It's unlimited, as in chemical vapour deposition, if it's over 30 or if a dose of the precursor by itself still deposits over a quarter as much after 200 to 1,900 s of it, on the shared steps, which lack any traps or routes that this cycle's add. That deposit may then still be changing, by tenfold or more. What one reactant deposits otherwise is named at about that share, and etching is a net loss of the metal. Such rates assume an endless supply of gas. Self-limited growth needn't be saturated, since the cycle may clear the residues that stop a reactant by itself. A window is where growth is self-limited, the metal's share of the deposit is within 9 at.% of the film's, the precursor doesn't go on depositing with its residues, and no foreign solid is named. One is named only if it's favoured at the end of every dose (in unlimited growth, of the precursor's), among the elements and the incomplete set of compounds, nearly all binary, that were calculated. The face also has to hold over one atom a nm² of each of its foreign elements, even if only in whole ligands, so a solid may be favoured within a window too. Of several, the one that gains most for each of its atoms is named, though another may be more stable. All four functionals put every checked deposition from a halide, a carbonyl or RuO4 too far uphill, by about half of its enthalpy's mean size, so a lack of growth, or etching, may be false even where they agree.", "doubt": "Any metal from the precursor by itself grows at this compound face's rates, though it would soon cover the face, so such growth may be false. The precursor's carbon has no sink in the model's main runs, so any that stays shuts the face, and limits the growth by assumption. A lack of deposition by the precursor alone, or a window's upper end, is therefore no sign that it's stable. In the other limit, if its carbon can also become graphite with no barrier, which may be too easy, the precursor alone first goes on depositing at 475 °C in rev-vdW-DF2. Only bare C atoms and chains become graphite, so any other fragments can jam the face, and delay that by over 100 K. Near or below the simulated amounts of N*, DFT's layers rebuild the face or react, so their saturation is unsure, and a real face may go on reacting.", "rev-vdW-DF2": {"outcomes": {"50 to 150 °C": "no growth of Mo5Si3, with solid SiC favoured", "175 °C": "no growth of Mo5Si3, with solid C favoured", "200 °C": "no growth of Mo5Si3, with solid SiC favoured", "225 to 450 °C": "no growth of Mo5Si3, with solid Si3N4 favoured", "475 to 500 °C": "self-limited growth, off the film's composition, with solid Si3N4 favoured; the precursor by itself deposits more if its residues can form MoN", "525 °C": "unlimited growth, off the film's composition, with solid Si3N4 favoured", "550 to 650 °C": "unlimited growth, off the film's composition, with solid C favoured"}, "°C": [100, 150, 200, 250, 300, 350, 400], "Mo in a cycle": [0, 0, 0.0066, 0.018, 0, 0, 0], "Si in a cycle": [0, 0, 0.013, 0.035, 0, 0, 0.0083], "Mo from the precursor alone, with no sink for its carbon": [0, 0, 0, 0.012, 0.012, 0, 0], "Mo from the precursor alone, if its residues can form solids, and its carbon graphite, with no barrier": [0, 0, 0, 0.018, 0.01, 0, 0], "still_changing_in_the_last_cycle": "225 to 300 and 475 °C", "earlier_cycles_that_did_grow_where_the_last_doesn't,_if_ten_or_more": {"275 °C": 16, "300 °C": 17, "325 °C": 14, "350 °C": 11}, "C left in broken ligands by its first dose": [1.6, 0.53, 1.6, 2.5, 1.6, 1.6, 2.3], "at_400_°C_where_the_cycles_give_no_growth": {"left_on_each_nm2": {"Si*": 18, "N*": 13, "CCC*": 0.72}, "most_limiting_step": "2 N* → N2*, in the dose and purge of Si2H6. Its barrier on the bare face is 2.74 eV. Made ten times faster both ways, it raises the growth a few cycles later from 0.0042 to 0.036, the most of 30 tried that pile up no residue. Over the last 20 of 200 more cycles the mean growth is 0.038 with that haste, and 0.0042 without."}}, "r²SCAN+rVV10": {"outcomes": {"50 °C": "no growth of Mo5Si3, with solid Si3N4 favoured", "75 to 250 °C": "no growth of Mo5Si3, with solid SiC favoured", "275 to 525 °C": "no growth of Mo5Si3, with solid Si3N4 favoured", "550 °C": "self-limited growth, off the film's composition, with solid Si3N4 favoured", "575 °C": "self-limited growth, off the film's composition, with solid Si3N4 favoured; the precursor by itself deposits more if its residues can form MoN", "600 °C": "self-limited growth, off the film's composition, with solid Si3N4 favoured", "625 to 650 °C": "unlimited growth, off the film's composition, with solid Si3N4 favoured"}, "°C": [100, 150, 200, 250, 300, 350, 400], "Mo in a cycle": [0, 0, 0, 0.015, 0.008, 0, 0], "Si in a cycle": [0, 0, 0, 0.029, 0.016, 0, 0], "Mo from the precursor alone, with no sink for its carbon": [0, 0, 0, 0, 0.014, 0, 0], "Mo from the precursor alone, if its residues can form solids, and its carbon graphite, with no barrier": [0, 0, 0, 0, 0.021, 0.018, 0], "still_changing_in_the_last_cycle": "275 to 325 and 550 °C", "earlier_cycles_that_did_grow_where_the_last_doesn't,_if_ten_or_more": {"325 °C": 11, "350 °C": 10}, "C left in broken ligands by its first dose": [1.5, 0.083, 0.22, 1.0, 1.1, 1.7, 1.5], "at_400_°C_where_the_cycles_give_no_growth": {"left_on_each_nm2": {"Si*": 18, "N*": 13, "CCC*": 0.57}, "most_limiting_step": "2 N* → N2*, in the dose and purge of Si2H6. Its barrier on the bare face is 2.97 eV. Made ten times faster both ways, it raises the growth a few cycles later from 5.9e-05 to 0.00018, the most of 20 tried that pile up no residue. Over the last 20 of 200 more cycles the mean growth is 0.00052 with that haste, and 5.9e-05 without."}}, "optB88-vdW": {"outcomes": {"50 to 75 °C": "no growth of Mo5Si3, with solid SiC favoured", "100 to 200 °C": "no growth of Mo5Si3, with solid C favoured", "225 °C": "no growth of Mo5Si3, with solid SiC favoured", "250 to 475 °C": "no growth of Mo5Si3, with solid Si3N4 favoured", "500 °C": "unlimited growth, off the film's composition, with solid Si3N4 favoured", "525 to 550 °C": "unlimited growth, off the film's composition, with solid Si3N4 favoured; the precursor by itself deposits more if its residues can form MoN", "575 to 650 °C": "unlimited growth, off the film's composition, with solid Si3N4 favoured"}, "°C": [100, 150, 200, 250, 300, 350, 400], "Mo in a cycle": [0, 0, 0.014, 0.022, 0, 0, 0], "Si in a cycle": [0, 0, 0.028, 0.045, 0, 0, 0], "Mo from the precursor alone, with no sink for its carbon": [0, 0, 0, 0.026, 0.028, 0, 0], "Mo from the precursor alone, if its residues can form solids, and its carbon graphite, with no barrier": [0, 0, 0, 0.02, 0.023, 0, 0], "still_changing_in_the_last_cycle": "225 to 300 °C", "earlier_cycles_that_did_grow_where_the_last_doesn't,_if_ten_or_more": {"275 °C": 14, "300 °C": 16, "325 °C": 15, "350 °C": 12}, "C left in broken ligands by its first dose": [1.4, 0.45, 0.97, 1.6, 1.2, 0.98, 0.98], "at_400_°C_where_the_cycles_give_no_growth": {"left_on_each_nm2": {"Si*": 15, "N*": 14, "CCC*": 0.25}, "most_limiting_step": "2 N* → N2*, in the dose and purge of Si2H6. Its barrier on the bare face is 2.83 eV. Made ten times faster both ways, it raises the growth a few cycles later from 0.00073 to 0.0059, the most of 22 tried that pile up no residue. Over the last 20 of 200 more cycles the mean growth is 0.006 with that haste, and 0.00073 without."}}, "RPBE": {"outcomes": {"50 to 650 °C": "no growth of Mo5Si3"}, "°C": [100, 150, 200, 250, 300, 350, 400], "Mo in a cycle": [0, 0, 0, 0, 0, 0, 0], "Si in a cycle": [0, 0, 0, 0, 0, 0, 0], "Mo from the precursor alone, with no sink for its carbon": [0, 0, 0, 0, 0, 0, 0], "Mo from the precursor alone, if its residues can form solids, and its carbon graphite, with no barrier": [0, 0, 0, 0, 0, 0, 0], "C left in broken ligands by its first dose": [0, 0, 0, 0, 0, 0, 0], "at_400_°C_where_the_cycles_give_no_growth": {"left_on_each_nm2": {"Si*": 14}}}, "rev-vdW-DF2, if every adsorbate crowds every other": {"50 to 425 °C": "no growth of Mo5Si3, with solid Si3N4 favoured", "450 °C": "no growth of Mo5Si3", "475 to 575 °C": "no growth of Mo5Si3; the precursor by itself deposits more if its residues can form MoN", "600 to 650 °C": "no growth of Mo5Si3"}}, "one_simulated_cycle": {"about": "Cycle 100 of rev-vdW-DF2's simulation at 475 °C, on each nm². Only the largest amounts are given.", "doses": [{"dose": "Mo((CH3)3CN)2(N(CH3)2)2", "gases_given_off_less_taken_up": {"H2(g)": 1.2, "CH3C(CH2)CH3(g)": 0.78, "HCN(g)": 0.56, "CH3NCH2(g)": 0.5, "Mo((CH3)3CN)2(N(CH3)2)2(g)": -0.39, "N2(g)": 0.076}, "left_after_its_purge": {"Si*": 17, "N*": 13, "CCC*": 0.7}, "change_in_solids": {"MoSi2(s)": 0.39}}, {"dose": "Si2H6", "gases_given_off_less_taken_up": {"H2(g)": 1.2, "Si2H6(g)": -0.39, "N2(g)": 0.15, "HCN(g)": 0.022}, "left_after_its_purge": {"Si*": 18, "N*": 12, "CCC*": 0.69}, "change_in_solids": {}}], "atoms_still_piling_up_in_each_cycle": {"N": 0.016}}, "simulated_window_up_to_400_°C": {"rev-vdW-DF2": "none", "r²SCAN+rVV10": "none", "optB88-vdW": "none", "RPBE": "none", "agreement": "No functional has one.", "rev-vdW-DF2, if every adsorbate crowds every other": "none"}}